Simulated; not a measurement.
{"formula": "YAu2Si2", "space_group": "I4/mmm", "property": "electron–phonon coupling and superconductivity", "method": {"name": "Harmonic phonons and their coupling to the electrons by linear response in PBEsol, with spin–orbit coupling, and then the isotropic Eliashberg equations, with an assumed μ* of 0.13, the conventional value (arXiv:cond-mat/9604124), which we take at the phonons' root mean square energy", "program": "dft", "known_error": "In our tests on 11 heavy superconductors it gave 0.4 to 3.4 times the measured transition temperatures, and typically 0.8 times."}, "notes": ["The mesh of phonons stands for a supercell 12 Å wide. The electrons' smearing of 0.4 eV, with which the phonons were calculated, can hide a weak charge-density wave. For the sums over the Fermi surface, the phonons and their coupling were interpolated onto a much denser mesh.", "A transition temperature of zero means that none was found down to 0.1 K.", "Our own script gets the gap at 0 K, which is Δ and not 2Δ, from the isotropic transition by Mitrović's fit, the coherence length from that gap, and the penetration depth from λ and the plasma energy, as means over directions for a crystal without defects.", "It's in PBEsol since we don't run r²SCAN's linear response with spin–orbit coupling."], "caution": "Some of these results are doubtful; see the notes after them.", "values": {"electron_phonon_coupling_lambda": 0.38, "lambda_by_the_element_that_moves": {"Y": 0.09, "Au": 0.2, "Si": 0.1}, "three_lowest_branches_share_of_lambda_percent": 27, "most_strongly_coupled_share_of_the_zone_that_gives_half_of_lambda_percent": 42, "superconducting_temperature_K": 0.16, "superconducting_temperature_at_other_mu_star_K": {"0.10": 0.41, "0.16": 0}, "superconducting_temperature_anisotropic_K": 0.19, "superconducting_temperature_by_mcmillans_formula_K": 0.2, "superconducting_temperature_by_allen_and_dynes_formula_K": 0.2, "superconducting_gap_meV": 0.025, "london_penetration_depth_nm": 48, "coherence_length_nm": 4700, "sommerfeld_coefficient_with_phonon_enhancement_mJ_per_K2_per_mol_of_formula_units": 4.4, "states_of_both_spins_at_fermi_level_per_eV_per_atom": 0.27, "plasma_energy_eV": 4.8, "root_mean_square_fermi_speed_1e6_m_per_s": 0.77, "coupling_weighted_logarithmic_mean_phonon_energy_meV": 13, "coupling_weighted_root_mean_square_phonon_energy_meV": 20, "lambda_times_mean_square_phonon_energy_meV2": 150, "phonon_energy_below_which_half_of_lambda_lies_meV": 12, "highest_phonon_energy_meV": 60}, "structure": {"cell": {"a": 4.248, "c": 10.182}, "sites": [["Y", "2a", 0, 0, 0], ["Au", "4d", 0, 0.5, 0.25], ["Si", "4e", 0, 0, 0.3875]], "relaxed_in": "r²SCAN", "starting_structure": "a calculated one from the Materials Project"}, "ground_state": {"method": "r²SCAN", "program": "dft", "energy_above_hull_meV_per_atom": 7, "magnetic_order": "none"}, "notes_on_the_results": {"notes": ["The values aren't for the structure given, but for the one to which it relaxes again in PBEsol without spin–orbit coupling, where its volume is 2.1% smaller.", "The density of states is averaged over much less than 0.1 eV, and a mean over that range differs from it.", "The anisotropic transition temperature is from equations that let the gap vary over the Fermi surface, and follow the density of states away from the Fermi level. At a quarter of that temperature, the middle 90% of the states at the Fermi level have gaps of 0.022 to 0.035 meV, a spread of 47% of their mean. With a transition under 1 K, that spread is unsure, and isn't among the values.", "With an eighth of the points on the mesh for the Fermi surface, λ comes out 1% lower, and the transition within 0.1 K. The full mesh's density of states is within 3% of the converged one. The phonons' own mesh wasn't refined. At q = (0.5, 0, 0.5) in the reciprocal axes of the cell that is given, where a distortion would double the primitive cell, the phonons are merely interpolated, so an instability there could be missed."]}, "run_times": {"this_property": ["PBEsol single point, 2 runs (5 atoms): 3 s (128 k-points) and 6 s (972 k-points) on 4 vCPUs (Intel Xeon 6975P-C).", "PBEsol relaxation (5 atoms, 400 k-points, 5 steps): 9 s on 4 vCPUs (Intel Xeon Platinum 8488C).", "PBEsol+SOC DFPT electron–phonon coupling with its ground state, Boltzmann resistivity and Eliashberg equations (5 atoms, 432 k-points, 16-point q-mesh, 8,192-point fine k- and q-mesh): 88 min on 60 vCPUs (Intel Xeon).", "Together these used 88 vCPU-hours."]}}